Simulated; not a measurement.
{"formula": "CsNaSn2Br6", "space_group": "R3", "property": "relaxed structure and formation energy", "method": {"name": "r²SCAN+rVV10", "program": "dft"}, "notes": ["A learned potential took the relaxation's first steps, and DFT finished it. No distortion of lower symmetry was looked for, except any that an order of spins or orbitals brings, so the crystal may be unstable against one.", "The values with spin–orbit coupling rest on a further run, with no atom moved. All the others leave it out.", "The hull is built from a list of measured and predicted phases of these elements, in the same method. Most of those were relaxed by a learned potential and then loosely by DFT, which in a few left the potential's cell as it was.", "A label such as Sn1 counts that element's sites, in the structure's order.", "The formation energy is relative to bcc Cs, bcc Na, grey Sn and solid Br₂.", "Our list of phases has no other structure of this formula, so none was compared.", "The gap of a halide in r²SCAN+rVV10 is typically 25 to 35% too narrow, by our tests.", "With spin–orbit coupling a gap in r²SCAN+rVV10 is usually too narrow, so it needn't be nearer the real one than the gap without."], "values": {"formation_energy_eV_per_atom": -1.243, "energy_above_hull_meV_per_atom": 62, "cohesive_energy_eV_per_atom": 3.02, "band_gap_eV": 1.96, "gap_is_direct": false, "least_direct_gap_eV": 2.07, "density_g_per_cm3": 3.97, "volume_Å3_per_atom": 36.5, "magnetic_order": "none", "formation_energy_with_spin_orbit_eV_per_atom": -1.235, "band_gap_with_spin_orbit_eV": 1.73, "least_direct_gap_with_spin_orbit_eV": 1.84, "dimensions_of_bonding": 3, "is_polar": true, "nearest_neighbours_Å": {"Sn–Br": 2.77, "Na–Br": 3.01, "Cs–Br": 3.56}, "neighbours": {"Cs": "9 Br (3 at 3.56, 3 at 3.92 and 3 at 4.40 Å) [3 more Br at 4.79 Å]", "Na": "6 Br (3 at 3.01 and 3 at 3.02 Å) [NaBr₆ octahedron, angles 79 to 102°]", "Sn1": "6 Br (3 at 2.78 and 3 at 3.20 Å)", "Sn2": "6 Br (3 at 2.77 and 3 at 3.21 Å)", "Br1": "2 Sn at 2.77 and 3.20 Å, 1 Na at 3.02 Å and 2 Cs at 3.56 and 4.40 Å", "Br2": "2 Sn at 2.78 and 3.21 Å, 1 Na at 3.01 Å and 1 Cs at 3.92 Å"}, "lowest_mixture_of_other_formulas": [{"formula": "CsSn2Br5", "space_group": "I4/mcm", "share_of_atoms": 0.8, "formation_energy_eV_per_atom": -1.18, "structure_is_from": "the Materials Project"}, {"formula": "NaBr", "space_group": "Fm-3m", "share_of_atoms": 0.2, "formation_energy_eV_per_atom": -1.8, "structure_is_from": "the Materials Project"}], "energy_above_that_mixture_meV_per_atom": 62}, "structure": {"cell": {"a": 7.759, "c": 21.002}, "sites": [["Cs", "3a", 0, 0, 0], ["Na", "3a", 0, 0, 0.4688], ["Sn", "3a", 0, 0, 0.2678], ["Sn", "3a", 0, 0, 0.783], ["Br", "9b", -0.0002, 0.5557, 0.0416], ["Br", "9b", 0.0283, 0.3622, 0.8652]], "relaxed_in": "r²SCAN+rVV10", "before_relaxation": {"source": "a calculated one from the Alexandria database", "space_group": "R3", "cell": {"a": 7.908, "c": 21.488}, "sites": [["Cs", "3a", 0, 0, 0], ["Na", "3a", 0, 0, 0.4693], ["Sn", "3a", 0, 0, 0.2665], ["Sn", "3a", 0, 0, 0.7792], ["Br", "9b", 0.0054, 0.56, 0.0405], ["Br", "9b", 0.0348, 0.3514, 0.8653]]}}, "notes_on_the_results": {"notes": ["Through its 6 Br, Na shares a face with 1 Sn, edges with 3 Sn, and corners with 3 Sn. Through its 6 Br, Sn1 shares a face with 1 Na, and corners with 3 Na and 6 Sn (Sn–Br–Sn 133 to 160°). Through its 6 Br, Sn2 shares edges with 3 Na, and corners with 6 Sn (Sn–Br–Sn 133 to 160°). That count leaves out Cs.", "No moments survive from a start with parallel spins.", "The band gap is indirect, from Γ to a point near k = (0, 0, 0.46). At their nearest, the two edges' k-points lie 0.14 Å⁻¹ apart. The least direct gap lies at Γ. Here k is in the reciprocal axes of the conventional cell."], "on_the_method": {"known_error": "On compounds with a large volume per atom in our tests, it missed measured formation enthalpies by 0.06 eV per atom and volumes by 1.7% on average. Its competing phases and elements may have used any of our builds. Put on one zero, their energies agreed within 0.13 meV per atom in nine of ten, but about one magnetic run in fifty ended in another state."}}, "run_times": {"relaxation_and_ground_state": ["The learned potential PET-MAD, first guess at the structure, which DFT may not use (10 atoms): 17 s on 4 vCPUs (Intel Xeon).", "r²SCAN+rVV10 single point, 2 runs (10 atoms): 6 s (16 k-points) and 11 s (3×3×3 k-mesh, spin-polarised) on 4 vCPUs (Intel Xeon).", "r²SCAN+rVV10 relaxation (10 atoms, 3×3×3 k-mesh, 9 steps): 27 s on 4 vCPUs (Intel Xeon).", "r²SCAN+rVV10 relaxation (10 atoms, 5×5×5 k-mesh, 2 steps): 10 s on 16 vCPUs (Intel Xeon).", "r²SCAN+rVV10 single point with band energies (10 atoms, 3×3×3 k-mesh, bands at 53 k-points): 11 s on 16 vCPUs (Intel Xeon).", "r²SCAN+rVV10 single point with band energies, 2 runs (10 atoms, 3×3×3 k-mesh): 9 s (bands at 13 k-points) and 10 s (bands at 9 k-points) on 4 vCPUs (Intel Xeon).", "r²SCAN+rVV10+SOC single point with band energies, 2 runs (10 atoms, 16 k-points): 7 s (bands at 10 k-points) and 12 s (with a search for the band edges over many further k-points) on 16 vCPUs (Intel Xeon).", "Together these used 16 vCPU-minutes."]}}